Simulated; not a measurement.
{"formula": "AgCuZnSiTe4", "space_group": "I-4", "property": "refractive index and optical absorption", "method": {"name": "r²SCAN+rVV10 by independent particles, moved to HSE06's gap, without excitons, local fields, phonons or spin–orbit coupling", "program": "dft", "known_error": "In our tests on 54 crystals with direct gaps over 1.2 eV, it missed the refractive index measured below the gap by 3% on average, while Abbe numbers were about a quarter too high, and absorption near the edge was often only half the measured."}, "notes": ["The onsets share the error of HSE06's gap. In our tests on 80 compounds of Cu or Ag, HSE06 missed the measured gap by 0.35 eV on average, and was usually too narrow.", "The remaining notes are on the crystal's structure and ground state.", "The ground state's two gaps alone don't show whether spin–orbit coupling has inverted the bands.", "r²SCAN+rVV10 puts Cu's and Ag's filled d levels too high, so such a compound's gap is typically 0.6 to 1.1 eV too narrow, and can close.", "With spin–orbit coupling a gap in r²SCAN+rVV10 is usually too narrow, unless the bands are inverted, so it needn't be nearer the real one than the gap without."], "caution": "Some of these results are doubtful; see the notes after them.", "values": {"refractive_index_at_long_wavelengths": 3.11, "electronic_permittivity": 9.68, "refractive_index_at_589_nm": 3.36, "refractive_index_at_589_nm_by_polarisation": {"across c": 3.14, "along c": 3.75}, "birefringence_at_long_wavelengths": 0.092, "birefringence_at_589_nm": 0.611, "abbe_number": null, "onset_of_direct_absorption_at_1_per_μm_eV": 1.04, "onset_above_band_gap_eV": 0.06, "onset_of_direct_absorption_at_10_per_μm_eV": 1.83, "direct_absorption_at_589_nm_per_μm": 14, "efficiency_of_an_ideal_solar_cell_0.5_μm_thick_by_direct_absorption_percent": 28.8}, "structure": {"cell": {"a": 6.038, "c": 12.174}, "sites": [["Ag", "2a", 0, 0, 0], ["Cu", "2b", 0, 0, 0.5], ["Zn", "2c", 0, 0.5, 0.25], ["Si", "2d", 0, 0.5, 0.75], ["Te", "8g", 0.228, 0.2461, 0.6266]], "relaxed_in": "r²SCAN+rVV10", "starting_structure": "a calculated one from the Open Quantum Materials Database"}, "ground_state": {"method": "r²SCAN+rVV10", "program": "dft", "energy_above_hull_meV_per_atom": 26, "magnetic_order": "none"}, "notes_on_the_results": {"notes": ["Every transition is moved up by 0.52 eV, which makes the least direct gap 0.99 eV, as in HSE06. That is also its band gap.", "The transition across r²SCAN+rVV10's least direct gap, at Γ, is allowed: its Kane energy 2|p|²/m is 2.9 eV, as a mean over polarisations (4.4 across c and 0.00 along c). That is summed over the 2 transitions within about 0.03 eV of the lowest.", "Some polarisation reaches 1 per μm at 1.01 eV, and at 1.27 eV all of them do, a spread of 0.26 eV. By axis, it is first reached at 1.01 eV across c and 1.27 eV along c.", "Up to 8 eV, the mean ε₂, smoothed, has peaks of 5.1 at 2.3 eV and 13 at 4.6 eV.", "Light of 589 nm lies above the direct gap, so the index there is the real part of a complex one, which we haven't tested and which can change fast with the wavelength. The mean index doesn't rise from 656 nm to 486, where it is 3.56 and 3.15, so it has no Abbe number.", "Sunlight (AM1.5G) offers 49.0 mA/cm² above the band gap of 0.99 eV, of which a film 500 nm thick on a mirror, with no reflection at its front, absorbs 45.0. With only the radiative loss of a perfect absorber with that gap, a film's efficiency would be 28.8%. That is as uncertain as the absorption near the edge.", "The shift exceeds the gap that it corrects, so the strength of the absorption near the edge is uncertain. If p, d or f levels of Te form a band edge, spin–orbit coupling mixes them, which can shrink the spread between polarisations.", "Spin–orbit coupling, which is left out, narrows the least direct gap by 0.24 eV, and may move the onsets by as much."]}, "run_times": {"this_property": ["HSE06 single point with band energies (8 atoms, 75 k-points, bands at 2 k-points): 65 s on 16 vCPUs (AMD EPYC).", "HSE06 single point (8 atoms, 75 k-points): 55 s on 16 vCPUs (AMD EPYC).", "r²SCAN+rVV10 single point with independent-particle optics, 2 runs (8 atoms, 128 k-points): 40 s (1 k-point for the optics, 11 empty bands) and 2.8 min (40 empty bands) on 4 vCPUs (AMD EPYC).", "Together these used 46 vCPU-minutes."]}}